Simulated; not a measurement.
{"formula": "Y3Fe5O12", "space_group": "Ia-3d", "property": "relaxed structure and ground state", "method": {"name": "LDA", "program": "dft", "in_general": "The crystal is relaxed with density functional theory in a plane-wave PAW code, using LDA, the local density approximation, with spin. DFT starts from a learned potential's guess (PET-MAD or PET-OMat) where that lies near the starting structure, and from the starting structure too where the guess goes far. A few collinear magnetic orders are tried wherever a moment survives, and the relaxation keeps the starting symmetry unless such an order lowers it. All this is at 0 K, for perfectly ordered crystals, without zero-point energy, spin–orbit coupling, a Hubbard U or long-range dispersion forces.", "caveats": ["Its PAW files were made for PBE, and in tests two programs' LDA formation energies typically differed by 0.01 eV per atom, and by 0.02 in oxides."]}, "structure": {"cell": {"a": 12.087}, "sites": [["Y", "24c", 0.125, 0, 0.25], ["Fe", "16a", 0, 0, 0], ["Fe", "24d", 0.375, 0, 0.25], ["O", "96h", 0.028, 0.0569, 0.6493]], "relaxed_in": "LDA", "starting_structure": "a measured one from the Crystallography Open Database", "before_relaxation": {"space_group": "Ia-3d", "cell": {"a": 12.375}, "sites": [["Y", "24c", 0.125, 0, 0.25], ["Fe", "16a", 0, 0, 0], ["Fe", "24d", 0.375, 0, 0.25], ["O", "96h", 0.0269, 0.057, 0.6501]]}}, "values": {"volume_Å3_per_atom": 11.04, "density_g_per_cm3": 5.55, "formation_energy_eV_per_atom": -2.392, "band_gap_eV": 0.12, "least_direct_gap_eV": 0.14, "magnetic_order": "ferrimagnetic", "net_spin_moment_μB_per_formula_unit": 5.0, "largest_atomic_spin_moment_μB": 3.2}, "measured": ["Measured at an unlisted temperature: a = 12.375 Å (Nakatsuka et al., Acta Crystallographica B, 1995; COD 2101364). The relaxed volume is 6.8% smaller. In the measured cell, the relaxed fractional coordinates put every atom within 0.02 Å of its measured place."], "notes_on_the_results": {"notes": ["Relaxed Y₃Fe₅O₁₂: space group Ia-3d, 80 atoms in the primitive cell, 11.04 Å³ per atom, 5.55 g/cm³", "Neighbours: Y has 8 O (4 at 2.32 and 4 at 2.38 Å). Fe1 has 6 O at 1.96 Å [FeO₆ octahedron, angles 84 to 96°]. Fe2 has 4 O at 1.82 Å [FeO₄ tetrahedron, angles 100 to 114°]. O has 2 Fe at 1.82 and 1.96 Å (126° apart) and 2 Y at 2.32 and 2.38 Å. The shortest Y–Fe distance is 3.02 Å, Fe–Fe 3.38 Å and Y–Y 3.70 Å.", "Formation energy: −2.392 eV per atom, from hcp Y (space group P6_3/mmc), hcp Fe (space group P6_3/mmc; LDA puts this form 160 meV per atom lower than bcc Fe) and O₂ molecules.", "Magnetism: ferrimagnetic, with a net moment of 5.00 μB per formula unit (μ₀M = 0.264 T). Spins are opposed in all of the Fe1–Fe2 pairs at 3.38 Å and in none of the Fe2–Fe2 pairs at 3.70 Å. The moments within atomic spheres, whose radii are about 0.4 of each atom's shortest bond and so grow with it, are Fe1 −3.20, Fe2 3.06, O 0.09 μB.", "This is the lowest state found from 80 collinear starts. On the structure relaxed from parallel spins, rougher runs with fewer k-points give the states these energies in meV per Fe, by the share of pairs that are opposed: this order (all of Fe1–Fe2 at 3.36 Å, none of Fe2–Fe2 at 3.68 Å and none of Fe1–Fe1 at 5.20 Å), −60; half of Fe1–Fe2 at 3.36 Å, all of Fe2–Fe2 at 3.68 Å and all of Fe1–Fe1 at 5.20 Å (1.1 to 3.1 μB on Fe), −49; 3/4 of Fe1–Fe2 at 3.36 Å, none of Fe2–Fe2 at 3.68 Å and 3/8 of Fe1–Fe1 at 5.20 Å, −47; parallel (1.5 to 3.1 μB on Fe), 0. With each relaxed and with the full k-points, this state lies 135 meV per Fe below parallel spins. The list leaves out further states, from −41 up.", "This order ends lower than in the list, after a relaxation that shifts atoms by up to 0.06 Å.", "Band gap (LDA): 0.12 eV, from the top of the valence bands at Γ in the majority spin to the bottom of the conduction bands at Γ in the other. The least direct gap within one spin is 0.14 eV, at Γ."]}, "run_times": {"this_calculation": ["The learned potential PET-OMat, first guess at the structure, which DFT may not use (80 atoms): 10 s on 4 vCPUs (Intel Xeon).", "LDA single point, 82 runs (spin-polarised): from 21 s (80 atoms, 3×3×3 k-mesh, light settings) to 39 min (160 atoms, 16 k-points, light settings) on 16 vCPUs, summing to 4.4 h.", "LDA single point (80 atoms, 3×3×3 k-mesh, light settings): 52 s on 4 vCPUs (Intel Xeon).", "LDA single point, 2 runs (80 atoms, 3×3×3 k-mesh, spin-polarised, light settings): 12 to 17 min each on 32 vCPUs.", "LDA relaxation, 5 runs (80 atoms, 4×4×4 k-mesh, spin-polarised): from 5.9 min to 33 min (both of those: 7 steps) on 16 vCPUs, summing to 61 min.", "LDA single point with band energies, 3 runs (80 atoms, 4×4×4 k-mesh, spin-polarised): from 79 s (bands at 2 k-points) to 4.2 min (bands at 22 k-points) on 16 vCPUs, summing to 8.2 min.", "Together these used 104 vCPU-hours."]}}